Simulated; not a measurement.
{"formula": "Ca5CdSe6", "space_group": "C2/m", "property": "spin–orbit splittings at the band edges", "method": {"name": "r²SCAN with spin–orbit coupling", "program": "dft", "known_error": "In our tests on 11 semiconductors with no atom heavier than tellurium, r²SCAN's split-off energies were typically 5% under the measured ones (in Carrier and Wei, arXiv:cond-mat/0403409), while its gaps are usually too narrow, and its spin splittings have had only one test against measurement (Sakano et al., arXiv:1205.3005)."}, "notes": ["The bands, and so the gap, were made self-consistent with spin–orbit coupling, with no atom moved.", "The crystal has an inversion, which with time reversal keeps every level twofold, so no band's spins are split.", "The remaining notes are on the crystal's structure and ground state.", "The gap in r²SCAN+rVV10 is typically 20 to 30% too narrow, by our tests."], "structure": {"cell": {"a": 7.189, "b": 12.454, "c": 7.188, "beta": 109.45}, "sites": [["Ca", "2a", 0, 0, 0], ["Ca", "4g", 0, 0.3335, 0], ["Ca", "4h", 0, 0.1668, 0.5], ["Cd", "2d", 0, 0.5, 0.5], ["Se", "4i", 0.254, 0, 0.7461], ["Se", "8j", 0.2466, 0.3358, 0.7473]], "relaxed_in": "r²SCAN+rVV10", "starting_structure": "a calculated one from the Alexandria database"}, "values": {"r²SCAN_gap_without_the_coupling_eV": 2.59, "r²SCAN_gap_with_the_coupling_eV": 2.46, "valence_top_at": "Γ", "conduction_bottom_at": "Γ", "valence_split_off_energy_eV": 0.41, "valence_spin_splitting_meV": 0, "valence_spin_splitting_coefficient_α_eV_Å": 0, "conduction_spin_splitting_meV": 0, "conduction_spin_splitting_coefficient_α_eV_Å": 0}, "ground_state": {"method": "r²SCAN+rVV10", "program": "dft", "energy_above_hull_meV_per_atom": 27, "magnetic_order": "none"}, "notes_on_the_results": {"notes": ["Without the coupling, the valence edge at Γ has three levels within 5.3 meV. With it, the second pair of levels there lies 2.7 meV lower than the first, and the third 407 meV lower. That fits one threefold level which the crystal field has split, with a split-off energy of 405 meV, though the levels' orbitals weren't examined.", "Without the coupling, the conduction edge isn't a threefold level that lies clear of the other bands, so it gets no split-off energy."]}, "run_times": {"this_property": ["r²SCAN single point, 2 runs (12 atoms): 12 s (36 k-points) and 38 s (135 k-points) on 4 vCPUs (Intel Xeon).", "r²SCAN single point with band energies (12 atoms, 36 k-points, bands at 78 k-points): 12 s on 16 vCPUs (Intel Xeon).", "r²SCAN single point with band energies (12 atoms, 36 k-points, bands at 5 k-points): 13 s on 4 vCPUs (Intel Xeon).", "r²SCAN+SOC single point with band energies (12 atoms, 36 k-points, with a search for the band edges over many further k-points): 15 s on 16 vCPUs (Intel Xeon).", "Together these used 11 vCPU-minutes."]}}